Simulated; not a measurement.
{"formula": "Ra2PuS6", "space_group": "P4_2/nmc", "property": "magnetic ground state among collinear orders", "method": {"name": "r²SCAN+rVV10", "program": "dft", "known_error": "On compounds of Ce, Yb and the actinides in our tests, it told rightly whether a magnet has a net moment or is an antiferromagnet in 29 of 41, and gave moments to 30 of 43 that have no magnetic order."}, "notes": ["The moments are spins alone, and a site's is that within a sphere whose radius is about 0.4 of its atom's shortest bond.", "A label such as S1 counts that element's sites, in the structure's order.", "The values with spin–orbit coupling rest on a further run, with no atom moved and the spins started along c. All the others leave it out. A small change in an actinide's spin doesn't show that the coupling matters little.", "Nearly all the compounds of Ra from which the hull is built are copies of like elements' compounds, so a missing competing phase is likelier than usual.", "A partly filled 5f shell has several states in r²SCAN, and a calculation can end in one that is up to 0.1 eV per atom above the lowest, with another gap and another ranking of the magnetic orders.", "The moments on plutonium are the spins alone, without the orbital moment, which opposes the spin and is usually as large or larger. The real moments on plutonium, and their order, may be quite different, or they may vanish. With five 5f electrons plutonium's real moment is about 1 μB at most, and with six it is zero, so a larger spin here doesn't mean a larger real moment.", "r²SCAN puts the filled 5f levels of plutonium too high and the empty ones too low, so the real gap may be much wider than r²SCAN's."], "caution": "Some of these results are doubtful; see the notes after them.", "structure": {"origin_choice": 2, "cell": {"a": 5.511, "c": 15.95}, "sites": [["Ra", "4c", 0.75, 0.25, 0.1171], ["Pu", "2a", 0.75, 0.25, 0.75], ["S", "4d", 0.25, 0.25, 0.2302], ["S", "8g", 0.25, 0.5627, 0.4143]], "relaxed_in": "r²SCAN+rVV10", "starting_structure": "a guess, made by putting other elements into another crystal's structure, with its cell estimated from like compounds, by learned potentials and a fit to DFT's volumes"}, "values": {"magnetic_order": "antiferromagnetic", "kind_of_order_is_decided_in_this_method": false, "net_moment_μB_per_formula_unit": 0.0, "site_moments_μB": {"Pu": [4.08, -4.08], "S1": [0.07, -0.07]}, "with_spin_orbit": {"sizes_of_spin_moments_μB": {"Pu": 3.87}}, "without_it_on_the_same_k_points": {"sizes_of_spin_moments_μB": {"Pu": 4.08}}, "list_of_orders_from_another_structure_or_filling": [{"order": "spins opposed in all of the Pu–Pu pairs at 5.51 Å and half at 8.87 Å", "energy_meV_per_magnetic_atom": -17.8}, {"order": "parallel spins", "energy_meV_per_magnetic_atom": 0}, {"order": "spins opposed in none of the Pu–Pu pairs at 5.51 Å and half at 8.87 Å", "energy_meV_per_magnetic_atom": 0.1}, {"order": "the ground state's order (spins opposed in none of the Pu–Pu pairs at 5.51 Å and all at 8.87 Å)", "energy_meV_per_magnetic_atom": 0.2}]}, "ground_state": {"method": "r²SCAN+rVV10", "program": "dft", "energy_above_hull_meV_per_atom": 0}, "notes_on_the_results": {"notes": ["A run with spin–orbit coupling can settle in several states, so it was started both afresh and from the saved density of a run without the coupling. The start from the density gives the values with the coupling, since it ended 66 meV per Pu atom below the fresh start, which had a gap of 0.61 eV. These starts can't rule out a still lower state. Each run that read the density was on the DFT code, and its time includes a repeat of the run that saved it.", "By their coarse meshes of k-points, the list's energies can be several meV off.", "The runs in the list of orders had another structure, spin state or filling of the orbitals than the ground state, so their energies don't measure the coupling of its spins.", "The magnetic order is undecided, since the lowest states are too close to rank with confidence. One of them has a net moment of 4.0 μB per formula unit, and the values are for another. Spins are parallel out to 7.79 Å, and opposed in all of the Pu–Pu pairs at 8.88 Å and in none at 11.02 Å. The spins form alternating (001) layers, 8.0 Å apart. The pairs that S bridges at over 140° are Pu–S–Pu at 5.51 Å (167°), all parallel.", "This is the lowest state found from five collinear starts. The list's distances and energies, per Pu, are from rougher runs with fewer k-points, on the structure to which parallel spins first relaxed. With the two compared states relaxed and with the full k-points, this state lies 0.1 meV per Pu below parallel spins. The order that is lowest in the list ends 15.4 meV per Pu above this one. The list leaves out further states, from +12.7 up.", "Parallel spins gain 43 meV per Pu by a distortion that changes the crystal's symmetry, to which an opposed order led, and the comparison allows for that. Much of that gain may come from another filling of the f orbitals, and not from the atoms' moves.", "A distortion to a lower symmetry strains the crystal by up to 0.7% and shifts atoms by up to 0.03 Å, which is averaged out in the structure that is given."]}}